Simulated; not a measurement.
{"material": "amorphous Mo₃₈Si₃₁W₁₈Ni₁₃", "family": "amorphous metals", "design": {"base": "Mo", "second": "Ni", "second_percent": 13, "third": "W", "third_percent": 18, "fourth": "Si", "fourth_percent": 31}, "nominal_atomic_percent": {"Mo": 38.0, "Ni": 13.0, "Si": 31.0, "W": 18.0}, "method": "One cell of this glass, which learned potentials quenched from the melt and DFT then relaxed. One cell's values scatter about the glass's. So fast a quench leaves more disorder than a real glass has, and the composition may really crystallise or unmix. VASP then calculated the cells in r²SCAN at one k-point, without spin. A cell counts as relaxed if no force is over 0.15 eV/Å. For the moduli, our DFT code relaxed the atoms of this cell further, to a tolerance of 0.01 eV/Å, in r²SCAN at one k-point, at VASP's volume and with spin treated as in VASP. No atom moved by more than 0.02 Å. Our DFT code then relaxed the atoms again under each of six strains, at ±1%. A cell gives no moduli if an atom then moves by over 0.15 Å. One k-point is coarse for a metal, so a finer mesh could move the moduli either way. The moduli are Voigt's averages, an upper bound. Neighbours are counted within the mean of their solid-angle shells, and their means are over the atoms. The mean bond length averages each kind of bond's median. The formation energy is from the elements' crystals and molecules, whose runs had their own cutoff and k-meshes, with no correction.", "check_against_measurements": {"summary": "Against measurements on amorphous metals, this method's mean error, and its root-mean-square error in a change, were: density 3% high and 9% (31 cases); Young's modulus 9% low and 17% (58 cases, and 2 with no value). Over amorphous materials of all sorts, they were 1% high and 2% for 50 bond lengths, and 1% high and 13% for 53 coordination numbers. No formation energy or thermal conductivity was compared. Magnetisations were compared almost only for alloys rich in Fe, Co and Ni. The spins start parallel, so a dilute alloy can keep a moment here and really be no ferromagnet, as Co₄₅Y₅₅ did, with 0.12 T. Moduli for which DFT relaxed the atoms under strain, as here, weren't compared with measurements. In those that were, a learned potential proposed how the atoms shift, which relaxes them less fully, and so gives stiffer values. So this record's method is probably further below measured moduli, on average, than that comparison shows.", "properties": {"density": {"bar": "missed, with an error in a change of 9%, against a bar of 5.5% and 80% for predicting no change", "least_change_taken_as_resolved": "10%"}, "Young's modulus": {"bar": "unchecked", "least_change_taken_as_resolved": "22%"}}}, "atoms_in_the_cell": {"Mo": 38, "Ni": 13, "Si": 31, "W": 18}, "density_g_per_cm3": 10.001, "youngs_modulus_gpa": 202.225, "mean_coordination": 12.24, "mean_bond_length_angstrom": 2.733, "formation_energy_ev_per_atom": -0.082, "bulk_modulus_gpa": 227.85, "shear_modulus_gpa": 74.783, "failures": [], "structure_from_the_learned_potential": {"cubic_cell_side_angstrom": 11.265, "positions_angstrom": {"Mo": [[6.977, 4.755, 9.145], [5.936, 8.131, 3.27], [8.231, 9.396, 4.471], [2.943, 9.5, 6.846], [6.728, 11.15, 8.615], [0.606, 6.697, 10.942], [2.157, 10.694, 9.691], [9.441, 5.699, 10.294], [9.452, 0.94, 0.826], [5.083, 5.368, 4.749], [2.757, 3.209, 4.064], [6.752, 0.743, 0.407], [10.032, 4.003, 6.244], [8.847, 7.432, 2.914], [7.642, 0.358, 5.88], [11.165, 1.289, 9.978], [0.735, 2.01, 5.349], [7.39, 3.244, 4.596], [8.57, 9.51, 7.312], [2.929, 6.326, 10.003], [8.171, 0.598, 3.177], [2.813, 6.685, 7.066], [4.255, 8.924, 9.023], [7.245, 4.966, 2.604], [7.374, 7.975, 9.626], [1.454, 0.5, 7.394], [10.804, 0.353, 3.442], [8.859, 10.311, 10.174], [4.811, 1.239, 2.745], [4.787, 3.732, 2.494], [10.037, 9.808, 1.905], [2.674, 5.828, 2.117], [4.851, 7.721, 0.26], [5.672, 2.417, 9.344], [2.696, 2.176, 9.606], [3.551, 0.703, 5.475], [10.873, 8.864, 4.267], [9.564, 3.082, 2.676]], "Ni": [[5.665, 1.644, 6.814], [0.65, 4.071, 9.982], [1.387, 4.372, 6.214], [0.714, 4.28, 1.399], [1.475, 9.818, 2.282], [5.022, 10.087, 1.594], [2.555, 2.337, 1.405], [10.499, 10.919, 5.906], [0.422, 4.688, 3.82], [4.338, 4.537, 8.742], [7.504, 5.108, 6.416], [4.477, 0.197, 10.346], [2.188, 0.739, 3.266]], "Si": [[7.636, 2.789, 7.261], [2.473, 8.55, 11.168], [9.49, 1.807, 5.091], [2.579, 5.579, 4.665], [1.399, 10.585, 4.98], [5.543, 4.131, 6.96], [5.081, 6.157, 2.189], [0.75, 0.473, 1.087], [2.199, 4.558, 8.377], [7.029, 2.478, 2.148], [7.288, 6.618, 4.717], [1.608, 8.189, 8.876], [10.303, 3.29, 0.154], [4.621, 2.269, 0.33], [0.41, 6.335, 5.527], [6.15, 10.61, 3.735], [4.132, 0.372, 8.07], [6.037, 9.843, 10.679], [4.481, 7.846, 5.483], [3.332, 8.293, 2.168], [8.722, 6.133, 8.016], [2.532, 4.16, 0.06], [10.886, 10.399, 8.503], [4.987, 2.715, 4.931], [8.213, 1.607, 9.817], [5.254, 6.599, 9.141], [3.179, 0.072, 1.13], [0.552, 2.824, 7.869], [9.345, 5.239, 4.177], [0.728, 2.526, 2.789], [9.417, 7.911, 0.309]], "W": [[3.252, 2.727, 7.045], [6.643, 7.667, 7.02], [5.087, 4.814, 0.001], [9.571, 1.144, 7.716], [7.515, 9.425, 1.418], [5.589, 10.048, 6.335], [0.103, 5.928, 8.057], [2.029, 8.015, 4.382], [10.169, 8.048, 9.034], [9.825, 5.519, 1.595], [0.438, 7.447, 2.05], [0.158, 9.555, 10.967], [3.782, 9.933, 3.979], [9.555, 3.583, 8.841], [0.418, 8.662, 6.724], [9.39, 7.244, 5.973], [7.22, 6.481, 0.56], [7.773, 3.643, 0.104]]}}, "structure_relaxed_by_dft": {"cubic_cell_side_angstrom": 11.256, "positions_angstrom": {"Mo": [[6.999, 4.737, 9.171], [5.933, 8.143, 3.282], [8.193, 9.407, 4.545], [2.953, 9.515, 6.774], [6.714, 11.189, 8.579], [0.595, 6.695, 10.939], [2.183, 10.575, 9.522], [9.432, 5.696, 10.309], [9.359, 0.946, 0.909], [5.101, 5.313, 4.751], [2.788, 3.13, 4.085], [6.7, 0.827, 0.465], [10.035, 4.059, 6.256], [8.839, 7.436, 2.935], [7.655, 0.421, 5.91], [0.021, 1.293, 10.024], [0.732, 1.998, 5.349], [7.552, 3.344, 4.723], [8.571, 9.437, 7.387], [2.9, 6.265, 9.994], [8.094, 0.678, 3.214], [2.837, 6.665, 6.99], [4.326, 8.888, 8.988], [7.193, 4.964, 2.667], [7.408, 7.958, 9.675], [1.449, 0.508, 7.341], [10.761, 0.314, 3.512], [8.83, 10.372, 10.177], [4.694, 1.22, 2.645], [4.463, 3.796, 2.289], [9.985, 9.843, 1.928], [2.635, 5.838, 2.125], [4.878, 7.752, 0.24], [5.702, 2.418, 9.305], [2.634, 2.069, 9.483], [3.609, 0.712, 5.402], [10.852, 8.808, 4.304], [9.585, 3.098, 2.717]], "Ni": [[5.655, 1.682, 6.747], [0.732, 4.098, 10.002], [1.391, 4.36, 6.188], [0.742, 4.272, 1.34], [1.439, 9.809, 2.269], [5.029, 10.108, 1.564], [2.392, 2.16, 1.246], [10.464, 10.875, 5.977], [0.488, 4.807, 3.743], [4.344, 4.48, 8.77], [7.458, 5.161, 6.51], [4.415, 0.175, 10.332], [2.123, 0.72, 3.247]], "Si": [[7.633, 2.769, 7.335], [2.502, 8.519, 11.087], [9.501, 1.815, 5.118], [2.593, 5.527, 4.658], [1.398, 10.55, 4.949], [5.544, 4.066, 6.968], [5.076, 6.194, 2.192], [0.643, 0.504, 1.198], [2.226, 4.538, 8.34], [6.852, 2.568, 2.283], [7.296, 6.58, 4.736], [1.708, 8.073, 8.792], [10.297, 3.26, 0.154], [4.518, 2.262, 0.23], [0.416, 6.332, 5.554], [6.107, 10.658, 3.74], [4.156, 0.359, 8.007], [6.053, 9.883, 10.639], [4.506, 7.844, 5.459], [3.313, 8.317, 2.093], [8.718, 6.222, 8.051], [2.656, 4.099, 0.094], [10.875, 10.44, 8.522], [5.168, 2.662, 4.731], [8.209, 1.618, 9.853], [5.264, 6.561, 9.155], [3.083, 11.173, 1.133], [0.545, 2.843, 7.883], [9.392, 5.283, 4.146], [0.743, 2.56, 2.817], [9.457, 7.938, 0.329]], "W": [[3.273, 2.768, 6.946], [6.613, 7.65, 7.05], [5.134, 4.874, 0.009], [9.567, 1.147, 7.747], [7.453, 9.312, 1.401], [5.641, 10.01, 6.339], [0.093, 5.881, 8.076], [2.043, 7.952, 4.335], [10.242, 8.066, 9.05], [9.811, 5.483, 1.602], [0.393, 7.466, 2.053], [0.173, 9.636, 10.992], [3.758, 9.898, 3.93], [9.571, 3.568, 8.867], [0.454, 8.69, 6.76], [9.396, 7.228, 5.959], [7.268, 6.488, 0.58], [7.761, 3.616, 0.161]]}}, "run_times": ["tight r²SCAN relaxation in our DFT code, 6 runs (100 atoms): 26 to 75 s each on 16 vCPUs (AMD EPYC, Intel Xeon).", "r²SCAN relaxations in our DFT code at a strain of each sign, 36 runs (100 atoms): 56 to 215 s each on 16 vCPUs (AMD EPYC, Intel Xeon)."]}